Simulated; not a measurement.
{"material": "Al0.75Sc0.25N with Y on 8.33% of the cation sites, as a (0001) film at +1% biaxial strain", "series": ["Wurtzites with 4 Y on cation sites, in a cell of 48 formula units, as a film at +1% strain: the host changes", "Al0.75Sc0.25N with 4 X on cation sites, in a cell of 48 formula units, as a film at +1% strain: the element X changes", "Al0.75Sc0.25N with 4 Y on cation sites, in a cell of 48 formula units, as a film: the strain changes", "Al0.75Sc0.25N with n Y on cation sites, in a cell of 48 formula units, as a film at +1% strain: the number n changes"], "method": "Plane-wave PAW DFT in our DFT code, with static nuclei, in a neutral periodic cell of 48 formula units, Al32Sc12Y4N48. Structures were searched with the learned potential PET-MAD, which also proposed the steps, and relaxed on r²SCAN+rVV10's forces at the k-point (¼, ¼, ¼). Values in r²SCAN, PBEsol and LDA are each relaxed again in that functional, on its own lattice, and HSE06's are single points on the r²SCAN+rVV10 structures. Energies, gaps and charges are taken on four k-points that include Γ, after a search for lower electronic states, which also tries spin in the main method, and in the others if the gap is narrow. A gap is between the last filled and the first empty level there, a defect's included. The smooth cutoff is centred at 570 eV, or 510 eV in HSE06. The film is a bulk cell with no surfaces, whose plane is held at this strain from the same composition's stress-free wurtzite phase (positive is tensile). Its height is free. The cations are in one fixed quasi-random arrangement. Coordinations are Hoppe's effective ones, with their weighted bond lengths. The layered structure is the wurtzite's own cell, relaxed with each column's mean buckling held at zero, so it needn't be a minimum. Two cells' levels are lined up by the mean electrostatic potential at their N atoms. There is no vibrational, surface or interface energy.", "known_errors": ["The checks against measurements give mean differences, for r²SCAN+rVV10 unless another method is named. Our marks were set beforehand. A value's is in brackets, and changes between compositions or stresses have to be within 50% of their size, with 80% going the right way.", "The lattice constant a, against AlScN and GaScN films: 0.8% off on 13 values (mark 1%); the changes are 31% off; 9 of 9 go the right way. This met our marks.", "The ratio c/a, against AlScN, AlBN, GaScN and ZnMgO films: 0.9% off on 20 values (mark 1.5%); the changes are 33% off; 12 of 12 go the right way. This met our marks.", "The HSE06 gap, against AlScN, AlBN, AlYN and ZnMgO films: 12% off on 13 values (mark 10%); the changes are 39% off; 7 of 8 go the right way. This missed our marks.", "The dopant's share past which rock salt is lower than wurtzite, against where it first appears in films: 33% off on 4 values (mark 25%). This missed our marks. It's 49% against 35 to 40% in AlScN, 37% against 58% in ZnMgO, and 19% against 30% in AlCrN.", "Other dopants weren't checked, nor the effects of vacancies or strain.", "VASP's r²SCAN+rVV10 differs by 1% on 7 energies (of 339 meV per formula unit on average).", "In undoped crystals, on 33 energies (of 350 meV per formula unit on average), the differences from the RPA are 3% for r²SCAN+rVV10, 5% for r²SCAN, 9% for PBEsol, 6% for LDA and 4% for HSE06.", "A doped cell's stress-free phases are searched twice, the second time harder. So a lower form may remain.", "Another quasi-random arrangement of the dopants changed 36 energies between phases by 5% on average, and 27 meV per formula unit at most."], "energy_over_the_wurtzite_phase_meV_per_formula_unit": {"layered hexagonal (held flat)": {"r²SCAN+rVV10": 213.8, "r²SCAN": 223.0, "PBEsol": 171.7, "LDA": 168.4, "HSE06": 210.4, "methods_agree_on_the_sign": "yes"}}, "lowest_of_these": {"r²SCAN+rVV10": "wurtzite", "r²SCAN": "wurtzite", "PBEsol": "wurtzite", "LDA": "wurtzite", "HSE06": "wurtzite"}, "changes": {"from": "Al0.75Sc0.25N with Y on 8.33% of the cation sites, as a (0001) film at 0% biaxial strain", "the layered hexagonal (held flat) phase's energy over the wurtzite phase's, in meV per formula unit": {"r²SCAN+rVV10": -61.1, "r²SCAN": -60.4, "PBEsol": -58.5, "LDA": -60.3, "HSE06": -60.1, "methods_agree_on_the_sign": "yes"}, "the wurtzite phase's gap, in eV": {"r²SCAN+rVV10": -0.11, "r²SCAN": -0.1, "PBEsol": -0.15, "LDA": -0.15, "HSE06": -0.14, "methods_agree_on_the_sign": "yes"}, "the wurtzite phase's last filled and first empty levels, in eV": {"HSE06": [0.08, -0.06]}}, "phases": {"wurtzite": {"search": "PET-MAD relaxed 17 starts, of which 17 kept this phase, and r²SCAN+rVV10 refined 1.", "r²SCAN+rVV10": {"a_A": 3.317, "c_A": 4.973, "c_over_a": 1.499, "mean_u": 0.4008, "least_and_most_buckling_of_a_column_A": [0.24, 0.61], "volume_per_cation_site_A3": 23.69, "by_element": {"Al": {"coordination": 4.0, "bond_A": 1.917, "bader_charge_e": 2.49}, "Y": {"coordination": 4.1, "bond_A": 2.216, "bader_charge_e": 1.97}, "Sc": {"coordination": 4.0, "bond_A": 2.095, "bader_charge_e": 1.89}, "N": {"coordination": 3.7, "bond_A": 1.959, "bader_charge_e": -2.29}}, "mean_stress_in_the_plane_GPa": 2.8}, "r²SCAN": {"a_A": 3.32, "c_A": 4.99}, "PBEsol": {"a_A": 3.323, "c_A": 4.948}, "LDA": {"a_A": 3.298, "c_A": 4.895}, "gap_eV": {"r²SCAN+rVV10": 3.52, "r²SCAN": 3.56, "PBEsol": 3.02, "LDA": 2.98, "HSE06": 4.36}}, "layered hexagonal (held flat)": {"r²SCAN+rVV10": {"a_A": 3.317, "c_A": 4.516, "c_over_a": 1.362, "mean_u": 0.5, "least_and_most_buckling_of_a_column_A": [0.0, 0.0], "volume_per_cation_site_A3": 21.51, "by_element": {"Al": {"coordination": 3.7, "bond_A": 1.886, "bader_charge_e": 2.51}, "Y": {"coordination": 4.6, "bond_A": 2.174, "bader_charge_e": 1.93}, "Sc": {"coordination": 4.4, "bond_A": 2.063, "bader_charge_e": 1.86}, "N": {"coordination": 3.7, "bond_A": 1.934, "bader_charge_e": -2.3}}, "mean_stress_in_the_plane_GPa": -18.5}, "r²SCAN": {"a_A": 3.32, "c_A": 4.534}, "PBEsol": {"a_A": 3.323, "c_A": 4.49}, "LDA": {"a_A": 3.298, "c_A": 4.441}, "gap_eV": {"r²SCAN+rVV10": 1.82, "r²SCAN": 1.86, "PBEsol": 1.39, "LDA": 1.33, "HSE06": 2.56}, "last_filled_and_first_empty_levels'_shifts_from_the_wurtzite_phase_eV": {"HSE06": [1.24, -0.56]}}}, "r²SCAN+rVV10_structure_of_the_wurtzite_phase": {"cell_A": [[9.95, 0.0, 0.0], [0.0, 11.489, 0.0], [0.0, 0.0, 9.946]], "fractional_positions": {"Al": "0.0003 0.0028 0.0029; 0.1616 0.2474 0.0114; 0.9997 0.1589 0.2528; 0.1630 0.4036 0.2551; 0.9938 0.9980 0.5023; 0.1544 0.2448 0.4985; 0.9966 0.1516 0.7530; 0.0019 0.4905 0.0132; 0.1596 0.9237 0.2572; 0.9976 0.5040 0.5032; 0.1575 0.7553 0.5148; 0.9890 0.6716 0.7543; 0.1595 0.9204 0.7484; 0.3340 0.1728 0.2651; 0.5049 0.4080 0.2650; 0.5111 0.2450 0.5021; 0.3307 0.4941 0.0202; 0.5009 0.7599 0.9999; 0.5080 0.9254 0.2575; 0.5083 0.7578 0.5048; 0.5008 0.9167 0.7479; 0.8413 0.2401 0.0074; 0.6670 0.1610 0.2566; 0.6728 0.9974 0.5067; 0.8351 0.2345 0.5006; 0.6751 0.1558 0.7488; 0.8322 0.7618 0.9980; 0.8309 0.9267 0.2545; 0.6710 0.5069 0.5073; 0.8348 0.7547 0.5092; 0.6712 0.6857 0.7503; 0.8394 0.9173 0.7503", "Y": "0.1691 0.4136 0.7506; 0.0010 0.6743 0.2408; 0.8368 0.4046 0.7361; 0.6643 0.5083 0.9855", "Sc": "0.1637 0.7536 0.9765; 0.3250 0.0016 0.0088; 0.4981 0.2486 0.9961; 0.3323 0.9937 0.4810; 0.3300 0.1576 0.7332; 0.4998 0.4162 0.7291; 0.3363 0.6798 0.2382; 0.3311 0.5026 0.4729; 0.3425 0.6728 0.7400; 0.6713 0.9962 0.9900; 0.8310 0.4050 0.2522; 0.6638 0.6772 0.2497", "N": "0.9993 0.0009 0.1961; 0.1655 0.2413 0.2048; 0.9976 0.1585 0.4415; 0.1477 0.4075 0.4502; 0.9983 0.9950 0.6922; 0.1462 0.2307 0.6856; 0.0021 0.1641 0.9485; 0.1675 0.4149 0.9765; 0.0087 0.4852 0.2027; 0.1766 0.7764 0.1821; 0.9980 0.6699 0.4641; 0.1450 0.9102 0.4465; 0.0014 0.5212 0.6910; 0.1517 0.7569 0.7138; 0.9803 0.6554 0.9556; 0.1537 0.9291 0.9368; 0.3331 0.0069 0.2309; 0.5021 0.2468 0.2126; 0.3335 0.1812 0.4585; 0.5190 0.4098 0.4600; 0.3312 0.9808 0.6933; 0.5185 0.2363 0.6935; 0.3174 0.1717 0.9459; 0.4747 0.4168 0.9398; 0.3344 0.4852 0.2220; 0.5012 0.7737 0.1897; 0.3319 0.6913 0.4587; 0.5204 0.9141 0.4462; 0.3387 0.5082 0.6754; 0.5162 0.7622 0.6924; 0.3480 0.6570 0.9651; 0.4907 0.9136 0.9376; 0.6663 0.0044 0.2015; 0.8334 0.2289 0.1995; 0.6695 0.1595 0.4477; 0.8323 0.4120 0.4729; 0.6691 0.9940 0.7030; 0.8370 0.2159 0.6865; 0.6819 0.1711 0.9391; 0.8521 0.4003 0.9666; 0.6542 0.4974 0.2099; 0.8234 0.7749 0.1868; 0.6711 0.6700 0.4589; 0.8329 0.9173 0.4483; 0.6639 0.5242 0.7068; 0.8350 0.7581 0.6993; 0.6670 0.6987 0.9433; 0.8521 0.9166 0.9395"}}, "run_times": ["one phase's search with PET-MAD, and its r²SCAN+rVV10 relaxations in our DFT code, 2 runs (96 atoms): 111 to 178 s each on 8 vCPUs (AMD EPYC).", "one phase's r²SCAN+rVV10 relaxations in our DFT code as a clamped film, with starts and steps from PET-MAD (96 atoms): 152 s on 8 vCPUs (AMD EPYC).", "one route's r²SCAN+rVV10 relaxations and elastic bands in our DFT code, with starts and steps from PET-MAD (96 atoms): 923 s on 8 vCPUs (Intel Xeon).", "r²SCAN+rVV10 single points in our DFT code, with a search for lower electronic states and Bader charges (96 atoms): 928 s on 8 vCPUs (Intel Xeon).", "the phases, bands and saddle relaxed again in r²SCAN, in our DFT code, with steps from PET-MAD (96 atoms): 652 s on 8 vCPUs (Intel Xeon).", "r²SCAN single points in our DFT code, with a search for lower electronic states (96 atoms): 436 s on 8 vCPUs (Intel Xeon).", "the phases, bands and saddle relaxed again in PBEsol, in our DFT code, with steps from PET-MAD (96 atoms): 581 s on 8 vCPUs (AMD EPYC).", "PBEsol single points in our DFT code, with a search for lower electronic states (96 atoms): 70 s on 8 vCPUs (Intel Xeon).", "the phases, bands and saddle relaxed again in LDA, in our DFT code, with steps from PET-MAD (96 atoms): 396 s on 8 vCPUs (Intel Xeon).", "LDA single points in our DFT code, with a search for lower electronic states (96 atoms): 71 s on 8 vCPUs (Intel Xeon).", "HSE06 single points in our DFT code, with a search for lower electronic states (96 atoms): 26 s on one H100."]}